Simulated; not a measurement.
{"formula": "LuNi4Cd", "space_group": "F-43m", "property": "electric field gradients and quadrupole couplings", "method": {"name": "r²SCAN", "program": "our DFT code", "known_error": "In our tests on 74 crystals, 83 quadrupole couplings of various elements lay typically 10% from the measured ones, and within 25% four times in five, though small ones can be far off."}, "notes": ["The gradients are for atoms at rest. Vzz is the tensor's principal value of largest size. A coupling is the size of eQVzz/h, for the isotope's tabulated quadrupole moment Q (Stone, IAEA, INDC(NDS)-0833, 2021).", "Spin–orbit coupling is left out, which can move the gradients at and beside Lu. In our tests it moved some heavy elements' by next to nothing, and Bi's in Bi₂Se₃ by over half.", "The gradient at Ni is less sure than the known error says. In our repeats of gradients over 0.3 × 10²¹ V/m² that passed our other checks, our DFT code's and VASP's sizes differed by over a quarter at 17 of 48 sites of Ni and 12 of 44 of Ir, against 4% of all others."], "caution": "The crystal's structure or ground state is in some doubt; see the notes after the results.", "values": {"sites": {"Lu": {"Vzz_1e21_V_per_m2": 0.0}, "Ni": {"Vzz_1e21_V_per_m2": -1.84, "asymmetry": 0.0, "Vzz_axis": "along ⟨111⟩", "isotope": "61Ni", "quadrupole_coupling_size_MHz": 7.22, "highest_NQR_line_MHz": 3.61}, "Cd": {"Vzz_1e21_V_per_m2": 0.0}}}, "structure": {"cell": {"a": 6.901}, "sites": [["Lu", "4a", 0, 0, 0], ["Ni", "16e", 0.6242, 0.6242, 0.6242], ["Cd", "4c", 0.25, 0.25, 0.25]], "relaxed_in": "r²SCAN", "starting_structure": "a calculated one from the Materials Project"}, "ground_state": {"method": "r²SCAN", "program": "our DFT code", "energy_above_hull_meV_per_atom": 0, "magnetic_order": "none", "kind_of_order_is_decided_in_this_method": false}, "notes_on_the_results": {"notes": ["Among the atoms of Ni, Vzz lies along 4 different directions.", "By Löwdin's projections, Ni's d orbitals hold 8.90 electrons, and dxy + dx²−y² − (dxz + dyz)/2 − dz² is +0.12, with z along the axis of Vzz. These counts move charge from anions to cations, so they compare only between sites with like neighbours, and to about 0.03 electron. A positive imbalance makes Vzz more positive, but uneven p orbitals, which aren't counted, often outweigh it.", "The remaining notes are on the crystal's structure and ground state.", "A rougher run with a net moment of 1 μB held in the primitive cell lay 6.2 meV per atom lower, so a state with moments probably lies lower."]}, "run_times": {"this_property": ["Our DFT code, r²SCAN single point with electric field gradients, 2 runs (6 atoms): 30 s (13×13×13 k-mesh) and 41 s (17×17×17 k-mesh) on 4 vCPUs (AMD EPYC).", "Our DFT code, r²SCAN single point (6 atoms, 10×10×10 k-mesh): 20 s on 4 vCPUs (AMD EPYC).", "Together these used 6.1 vCPU-minutes."]}}